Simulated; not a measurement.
{"material": "ZnO, as a (0001) film at -3% biaxial strain", "series": ["Wurtzites, in a cell of 48 formula units, as a film at -3% strain: the host changes", "ZnO, in a cell of 48 formula units, as a film: the strain changes"], "method": "Plane-wave PAW DFT in our DFT code, with static nuclei, in a neutral periodic cell of 48 formula units, Zn48O48. Structures were searched with the learned potential PET-MAD, which also proposed the steps, and relaxed on r²SCAN+rVV10's forces at the k-point (¼, ¼, ¼). Values in r²SCAN, PBEsol and LDA are each relaxed again in that functional, on its own lattice, and HSE06's are single points on the r²SCAN+rVV10 structures. Energies, gaps and charges are taken on four k-points that include Γ, after a search for lower electronic states, which also tries spin in the main method, and in the others if the gap is narrow. A gap is between the last filled and the first empty level there, a defect's included. The smooth cutoff is centred at 570 eV, or 510 eV in HSE06. The film is a bulk cell with no surfaces, whose plane is held at this strain from the same composition's stress-free wurtzite phase (positive is tensile). Its height is free. The RPA (with screening to 400 eV) and G₀W₀ are single points on r²SCAN's orbitals, with the r²SCAN+rVV10 structures folded back to their small cells (8×8×5 k-points for 4 atoms). Coordinations are Hoppe's effective ones, with their weighted bond lengths. The layered structure is the wurtzite's own cell, relaxed with each column's mean buckling held at zero, so it needn't be a minimum. Two cells' levels are lined up by the mean electrostatic potential at their O atoms. There is no vibrational, surface or interface energy.", "known_errors": ["The checks against measurements give mean differences, for r²SCAN+rVV10 unless another method is named. Our marks were set beforehand. A value's is in brackets, and changes between compositions or stresses have to be within 50% of their size, with 80% going the right way.", "The lattice constant a, against AlScN and GaScN films: 0.8% off on 13 values (mark 1%); the changes are 31% off; 9 of 9 go the right way. This met our marks.", "The ratio c/a, against AlScN, AlBN, GaScN and ZnMgO films: 0.9% off on 20 values (mark 1.5%); the changes are 33% off; 12 of 12 go the right way. This met our marks.", "The HSE06 gap, against AlScN, AlBN, AlYN and ZnMgO films: 12% off on 13 values (mark 10%); the changes are 39% off; 7 of 8 go the right way. This missed our marks.", "The dopant's share past which rock salt is lower than wurtzite, against where it first appears in films: 33% off on 4 values (mark 25%). This missed our marks. It's 49% against 35 to 40% in AlScN, 37% against 58% in ZnMgO, and 19% against 30% in AlCrN.", "Other dopants weren't checked, nor the effects of vacancies or strain.", "VASP's r²SCAN+rVV10 differs by 1% on 7 energies (of 339 meV per formula unit on average).", "In undoped crystals, on 33 energies (of 350 meV per formula unit on average), the differences from the RPA are 3% for r²SCAN+rVV10, 5% for r²SCAN, 9% for PBEsol, 6% for LDA and 4% for HSE06.", "A doped cell's stress-free phases are searched twice, the second time harder. So a lower form may remain.", "Another quasi-random arrangement of the dopants changed 36 energies between phases by 5% on average, and 27 meV per formula unit at most."], "doubts": ["Some of these results are doubtful; see the notes after them."], "energy_over_the_wurtzite_phase_meV_per_formula_unit": {"layered hexagonal (held flat)": {"r²SCAN+rVV10": 469.0, "r²SCAN": 450.0, "PBEsol": 442.9, "LDA": 490.4, "HSE06": 489.0, "RPA@r²SCAN": 501.1, "methods_agree_on_the_sign": "yes"}}, "lowest_of_these": {"r²SCAN+rVV10": "wurtzite", "r²SCAN": "wurtzite", "PBEsol": "wurtzite", "LDA": "wurtzite", "HSE06": "wurtzite", "RPA@r²SCAN": "wurtzite"}, "changes": {"from": "ZnO, as a (0001) film at 0% biaxial strain", "the layered hexagonal (held flat) phase's energy over the wurtzite phase's, in meV per formula unit": {"r²SCAN+rVV10": 217.5, "r²SCAN": 200.9, "PBEsol": 195.9, "LDA": 221.6, "HSE06": 202.7, "RPA@r²SCAN": 223.0, "methods_agree_on_the_sign": "yes"}, "the wurtzite phase's gap, in eV": {"r²SCAN+rVV10": -0.04, "r²SCAN": -0.05, "PBEsol": -0.05, "LDA": -0.04, "HSE06": -0.05, "G₀W₀@r²SCAN": -0.04, "methods_agree_on_the_sign": "yes"}, "the wurtzite phase's last filled and first empty levels, in eV": {"HSE06": [0.12, 0.08]}}, "phases": {"wurtzite": {"search": "PET-MAD relaxed 1 start, of which 1 kept this phase, and r²SCAN+rVV10 refined 1.", "r²SCAN+rVV10": {"a_A": 3.129, "c_A": 5.355, "c_over_a": 1.712, "mean_u": 0.3638, "least_and_most_buckling_of_a_column_A": [0.73, 0.73], "volume_per_cation_site_A3": 22.7, "by_element": {"Zn": {"coordination": 4.0, "bond_A": 1.948, "bader_charge_e": 1.29}, "O": {"coordination": 4.0, "bond_A": 1.948, "bader_charge_e": -1.29}}, "mean_stress_in_the_plane_GPa": -6.9}, "r²SCAN": {"a_A": 3.138, "c_A": 5.365}, "PBEsol": {"a_A": 3.132, "c_A": 5.368}, "LDA": {"a_A": 3.092, "c_A": 5.309}, "gap_eV": {"r²SCAN+rVV10": 1.17, "r²SCAN": 1.21, "PBEsol": 0.67, "LDA": 0.77, "HSE06": 2.52, "G₀W₀@r²SCAN": 3.05}}, "layered hexagonal (held flat)": {"r²SCAN+rVV10": {"a_A": 3.129, "c_A": 5.077, "c_over_a": 1.623, "mean_u": 0.5, "least_and_most_buckling_of_a_column_A": [0.0, 0.0], "volume_per_cation_site_A3": 21.52, "by_element": {"Zn": {"coordination": 3.0, "bond_A": 1.807, "bader_charge_e": 1.3}, "O": {"coordination": 3.0, "bond_A": 1.807, "bader_charge_e": -1.3}}, "mean_stress_in_the_plane_GPa": -40.0}, "r²SCAN": {"a_A": 3.138, "c_A": 5.165}, "PBEsol": {"a_A": 3.132, "c_A": 5.182}, "LDA": {"a_A": 3.092, "c_A": 5.066}, "gap_eV": {"r²SCAN+rVV10": 1.37, "r²SCAN": 1.4, "PBEsol": 0.91, "LDA": 1.04, "HSE06": 2.85}, "last_filled_and_first_empty_levels'_shifts_from_the_wurtzite_phase_eV": {"HSE06": [0.41, 0.73]}}}, "r²SCAN+rVV10_structure_of_the_wurtzite_phase": {"cell_A": [[9.386, 0.0, 0.0], [0.0, 10.838, 0.0], [0.0, 0.0, 10.71]], "fractional_positions": {"Zn": "0.9999 0.0000 0.0000; 0.1666 0.2500 0.0000; 0.0001 0.1667 0.2500; 0.1668 0.4167 0.2500; 0.9999 0.0000 0.5000; 0.1666 0.2500 0.5000; 0.0001 0.1667 0.7500; 0.1668 0.4167 0.7500; 0.9999 0.5000 0.0000; 0.1666 0.7500 0.0000; 0.0001 0.6667 0.2500; 0.1668 0.9167 0.2500; 0.9999 0.5000 0.5000; 0.1666 0.7500 0.5000; 0.0001 0.6667 0.7500; 0.1668 0.9167 0.7500; 0.3332 0.0000 0.0000; 0.4999 0.2500 0.0000; 0.3334 0.1667 0.2500; 0.5001 0.4167 0.2500; 0.3332 0.0000 0.5000; 0.4999 0.2500 0.5000; 0.3335 0.1667 0.7500; 0.5001 0.4167 0.7500; 0.3332 0.5000 0.0000; 0.4999 0.7500 0.0000; 0.3334 0.6667 0.2500; 0.5001 0.9167 0.2500; 0.3332 0.5000 0.5000; 0.4999 0.7500 0.5000; 0.3334 0.6667 0.7500; 0.5001 0.9167 0.7500; 0.6665 0.0000 0.0000; 0.8332 0.2500 0.0000; 0.6668 0.1667 0.2500; 0.8334 0.4167 0.2500; 0.6665 0.0000 0.5000; 0.8332 0.2500 0.5000; 0.6668 0.1667 0.7500; 0.8335 0.4167 0.7500; 0.6666 0.5000 0.0000; 0.8332 0.7500 0.0000; 0.6668 0.6667 0.2500; 0.8334 0.9166 0.2500; 0.6666 0.5000 0.5000; 0.8332 0.7500 0.5000; 0.6668 0.6667 0.7500; 0.8334 0.9167 0.7500", "O": "0.0001 0.0000 0.1819; 0.1668 0.2500 0.1819; 0.9999 0.1667 0.4319; 0.1666 0.4167 0.4319; 0.0001 0.0000 0.6819; 0.1668 0.2500 0.6819; 0.9999 0.1667 0.9319; 0.1666 0.4167 0.9319; 0.0001 0.5000 0.1819; 0.1668 0.7500 0.1819; 0.9999 0.6667 0.4319; 0.1666 0.9167 0.4319; 0.0001 0.5000 0.6819; 0.1668 0.7500 0.6819; 0.9999 0.6667 0.9319; 0.1666 0.9167 0.9319; 0.3334 0.0000 0.1819; 0.5001 0.2500 0.1819; 0.3332 0.1667 0.4319; 0.4999 0.4167 0.4319; 0.3334 0.0000 0.6819; 0.5001 0.2500 0.6819; 0.3332 0.1667 0.9319; 0.4999 0.4167 0.9319; 0.3335 0.5000 0.1819; 0.5001 0.7500 0.1819; 0.3332 0.6667 0.4319; 0.4999 0.9167 0.4319; 0.3335 0.5000 0.6819; 0.5001 0.7500 0.6819; 0.3332 0.6667 0.9319; 0.4999 0.9167 0.9319; 0.6668 0.0000 0.1819; 0.8334 0.2500 0.1819; 0.6666 0.1667 0.4319; 0.8332 0.4167 0.4319; 0.6668 0.0000 0.6819; 0.8335 0.2500 0.6819; 0.6666 0.1667 0.9319; 0.8332 0.4167 0.9319; 0.6668 0.5000 0.1819; 0.8335 0.7500 0.1819; 0.6666 0.6667 0.4319; 0.8332 0.9167 0.4319; 0.6668 0.5000 0.6819; 0.8335 0.7500 0.6819; 0.6666 0.6666 0.9319; 0.8332 0.9167 0.9319"}}, "notes_on_the_results": {"doubts": ["In G₀W₀ our DFT code warned of ill_defined."]}, "run_times": ["one phase's search with PET-MAD, and its r²SCAN+rVV10 relaxations in our DFT code (96 atoms): 60 s on 4 vCPUs (AMD EPYC).", "one phase's r²SCAN+rVV10 relaxations in our DFT code as a clamped film, with starts and steps from PET-MAD (96 atoms): 59 s on 4 vCPUs (AMD EPYC).", "one route's r²SCAN+rVV10 relaxations and elastic bands in our DFT code, with starts and steps from PET-MAD (96 atoms): 579 s on 4 vCPUs (AMD EPYC).", "r²SCAN+rVV10 single points in our DFT code, with a search for lower electronic states and Bader charges (96 atoms): 317 s on 8 vCPUs (AMD EPYC).", "the phases, bands and saddle relaxed again in r²SCAN, in our DFT code, with steps from PET-MAD (96 atoms): 896 s on 4 vCPUs (AMD EPYC).", "r²SCAN single points in our DFT code, with a search for lower electronic states (96 atoms): 97 s on 8 vCPUs (AMD EPYC).", "the phases, bands and saddle relaxed again in PBEsol, in our DFT code, with steps from PET-MAD (96 atoms): 584 s on 4 vCPUs (AMD EPYC).", "PBEsol single points in our DFT code, with a search for lower electronic states (96 atoms): 173 s on 8 vCPUs (AMD EPYC).", "the phases, bands and saddle relaxed again in LDA, in our DFT code, with steps from PET-MAD (96 atoms): 723 s on 4 vCPUs (AMD EPYC).", "LDA single points in our DFT code, with a search for lower electronic states (96 atoms): 43 s on 8 vCPUs (AMD EPYC).", "HSE06 single points in our DFT code, with a search for lower electronic states (96 atoms): 30 s on one H200.", "single point with r²SCAN, then the RPA, in our DFT code, 3 runs (4 atoms): 12 to 21 s each on one H200.", "single point with r²SCAN, then GW, in our DFT code (4 atoms): 12 s on one H200."]}